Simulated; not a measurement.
{"formula": "H3B3O6", "space_group": "Pnma", "property": "relaxed structure and formation energy", "method": {"name": "r²SCAN+rVV10", "program": "dft", "known_error": "On molecular and organic crystals with hydrogen in our tests, none with a Hubbard U, it put 14 formation energies 0.1 eV per atom below their measured enthalpies, and made volumes 5% too small, on average. Its competing phases and elements may have used one too. Put on one zero, their energies agreed within 0.13 meV per atom in nine of ten, but about one magnetic run in fifty ended in another state."}, "notes": ["The hull is built from a list of measured and predicted phases of these elements, in the same method. Most of those were relaxed by a learned potential and then loosely by DFT, which in a few left the potential's cell as it was.", "The formation energy leaves out zero-point energy, which matters with so much hydrogen.", "The cohesive energy is relative to free atoms, and not to free molecules.", "A label such as H1 counts that element's sites, in the structure's order.", "A real form can lie above another if it is made at high pressure or temperature. DFT can also misrank two forms, as r²SCAN puts rutile above anatase, and hcp Co above bcc.", "In a crystal of molecules, the gap in r²SCAN+rVV10 was typically 35 to 45% narrower than by G₀W₀ in our tests."], "structure": {"cell": {"a": 9.691, "b": 5.829, "c": 7.912}, "sites": [["H", "4c", 0.0403, 0.25, 0.2003], ["H", "4c", 0.2049, 0.25, -0.0155], ["H", "4c", 0.4675, 0.25, 0.0265], ["B", "4c", 0.1729, 0.25, 0.4985], ["B", "4c", 0.2934, 0.25, 0.7602], ["B", "4c", 0.4181, 0.25, 0.502], ["O", "4c", 0.0432, 0.25, 0.0752], ["O", "4c", 0.0535, 0.25, 0.4083], ["O", "4c", 0.1715, 0.25, 0.6718], ["O", "4c", 0.2964, 0.25, 0.4108], ["O", "4c", 0.2973, 0.25, 0.9323], ["O", "4c", 0.4159, 0.25, 0.6751]], "relaxed_in": "r²SCAN+rVV10", "before_relaxation": {"source": "a measured one from the Crystallography Open Database", "space_group": "Pnma", "cell": {"a": 9.679, "b": 6.244, "c": 8.015}, "sites": [["H", "4c", 0.047, 0.25, 0.25], ["H", "4c", 0.169, 0.25, 0.007], ["H", "4c", 0.425, 0.25, 0.007], ["B", "4c", 0.176, 0.25, 0.509], ["B", "4c", 0.297, 0.25, 0.764], ["B", "4c", 0.418, 0.25, 0.509], ["O", "4c", 0.039, 0.25, 0.079], ["O", "4c", 0.055, 0.25, 0.421], ["O", "4c", 0.178, 0.25, 0.677], ["O", "4c", 0.297, 0.25, 0.418], ["O", "4c", 0.297, 0.25, 0.935], ["O", "4c", 0.416, 0.25, 0.677]]}}, "values": {"formation_energy_eV_per_atom": -2.02, "energy_above_hull_meV_per_atom": 18, "cohesive_energy_eV_per_atom": 5.6, "band_gap_eV": 6.92, "gap_is_direct": true, "least_direct_gap_eV": 6.92, "density_g_per_cm3": 1.95, "volume_Å3_per_atom": 9.31, "magnetic_order": "none", "dimensions_of_bonding": 0, "is_polar": false, "nearest_neighbours_Å": {"H–O": 0.98, "B–O": 1.36}, "neighbours": {"H1 and H2": "1 O at 0.99 Å, facing 1 O at 1.65 to 1.72 Å (O–H···O 174 to 180°)", "H3": "1 O at 0.98 Å, facing 1 O at 1.81 Å (O–H···O 173°)", "B1, B2 and B3": "3 O at 1.36 to 1.38 Å", "O1, O2 and O5": "1 H at 0.98 to 0.99 Å and 1 B at 1.36 Å", "O3, O4 and O6": "2 B at 1.37 to 1.38 Å (118 to 120° apart)"}, "lowest_mixture_of_other_formulas": [{"formula": "H3BO3", "space_group": "P3_2", "share_of_atoms": 0.583, "formation_energy_eV_per_atom": -1.633, "structure_is_from": "the Materials Project"}, {"formula": "B2O3", "space_group": "Cmc2_1", "share_of_atoms": 0.417, "formation_energy_eV_per_atom": -2.582, "structure_is_from": "the Materials Project"}], "energy_above_that_mixture_meV_per_atom": 8}, "measured": ["Measured at an unlisted temperature: a = 9.688 Å, b = 6.261 Å and c = 8.046 Å (Peters and Milberg, Acta Crystallographica 17, 229, 1964; COD 2310648). The relaxed volume is 8.4% smaller. In the measured cell, the relaxed fractional coordinates put every atom but H within 0.07 Å of its measured place, and every H within 0.35 Å. A measured place of H is often rough, above all where it was found with X-rays, which hardly see H and put it too near the atom that it is bonded to.", "The calculation began from the structure of COD 1010879 (Journal of Science of the Hiroshima University, Series A: Mathematics, Physics, Chemistry 10, 55, 1940).", "Measured: density 1.784 g/cm³ (orthorhombic, single crystal).", "Measured: formation enthalpy -789 kJ/mol for HBO2 (orthorhombic, HBO2-III, 298.15 K).", "Measured: formation enthalpy -188.7 kcal/mol for HBO2 (III, 298.15 K).", "Measured: formation enthalpy -2368 kJ/mol (orthorhombic).", "Measured: volume 10.17 Å³/atom (diffraction)."], "notes_on_the_results": {"notes": ["DFT reaches this structure both by itself and after a learned potential has taken the relaxation's first steps. No distortion of lower symmetry was looked for, except any that an order of spins or orbitals brings, so the crystal may be unstable against one.", "Its volume ends 8% smaller and its cell's b ends 7% shorter than in the measured structure from which it began. The calculation leaves out thermal and zero-point expansion.", "Through its 3 O, each B shares corners with 2 B (B–O–B 118 to 120°).", "The strongest bonds, judged by their lengths, form separate H₃B₃O₆ groups, and the shortest contact between those is H–O at 1.65 Å. Between atoms other than H it is O–O at 2.64 Å.", "The formation energy is relative to H₂ molecules, α-rhombohedral B and O₂ molecules.", "The crystal lies 18 meV per atom above another structure of this formula, a measured one (COD 9016135) in space group P2_1/c, whose strongest bonds, judged by their lengths, form chains. That structure has a formation energy of −2.038 eV per atom and 8.4 Å³ per atom, and is listed with 48 atoms in its primitive cell. On its own mesh of k-points, that structure's gap is 7.2 eV in r²SCAN+rVV10.", "The relaxed crystal is itself among the listed phases, one from the Materials Project, and the Materials Project or the COD lists a sample in its space group.", "No moments survive from a start with parallel spins.", "The band gap is direct, at Γ."]}, "run_times": {"relaxation_and_ground_state": ["The learned potential PET-MAD, first guess at the structure, which DFT may not use (48 atoms): 25 s on 4 vCPUs (AMD EPYC).", "r²SCAN+rVV10 single point, 2 runs (48 atoms, 24 k-points, spin-polarised): 10 to 13 s each on 16 vCPUs (AMD EPYC).", "r²SCAN+rVV10 relaxation, 4 runs (48 atoms): from 11 s (18 k-points, 6 steps) to 22 s (18 k-points, 12 steps) on 16 vCPUs (AMD EPYC), summing to 63 s.", "r²SCAN+rVV10 single point with band energies, 2 runs (48 atoms, 24 k-points): 9 s (bands at 11 k-points) and 13 s (bands at 57 k-points) on 16 vCPUs (AMD EPYC).", "Together these used 30 vCPU-minutes."]}}